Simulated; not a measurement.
{"formula": "Cd4Te3Se", "space_group": "Pmm2", "property": "Seebeck coefficient against doping and temperature", "of": {"carriers": "holes"}, "method": {"name": "Boltzmann equation at a constant relaxation time, on r²SCAN's bands with spin–orbit coupling and without rVV10", "program": "The DFT code and BoltzTraP2 26.3.1", "known_error": "In our tests on 18 doped crystals with gaps under 1 eV in r²SCAN, it missed 76 measured coefficients by 24 μV/K in the median, and nine in ten by under 100. Our checks add no k-points between the lines that a note describes, so a value can occasionally be off by several times what they show, above all where many bands cross near an edge, as in a supercell."}, "notes": ["Each mass is that of one parabolic band with as many holes and the same conductivity or Seebeck coefficient. Those are of the holes alone, and count the undoped crystal's own among them.", "The values without an axis are for grains of all orientations side by side.", "While one sign of carrier conducts, the coefficient depends on how the relaxation time changes with energy, and not on its length. The second set of values has scattering in proportion to the density of states, which in doped crystals missed measurements by more, nearly always falling short, and sometimes had the wrong sign.", "The highest power factor is sought among the dopings of 10¹⁷ to 10²¹ per cm³ that give the coefficient the carriers' own sign, and leave the Fermi level within 0.5 eV of the gap.", "Doping only moves the Fermi level in the static crystal's bands, which is crude at 10²¹ per cm³. Phonon drag and polarons are left out, and whether the crystal can be so doped or so heated isn't calculated.", "The remaining notes are on the crystal's structure and ground state.", "Without spin–orbit coupling, a narrow gap in r²SCAN+rVV10 of a compound of Sb, Te, Hg or Tl can be too wide as well as too narrow.", "With spin–orbit coupling a gap in r²SCAN+rVV10 is usually too narrow, so it needn't be nearer the real one than the gap without."], "caution": "Some of these results are doubtful; see the notes after them.", "structure": {"cell": {"a": 4.538, "b": 9.084, "c": 6.394}, "sites": [["Cd", "1a", 0, 0, 0], ["Cd", "1b", 0, 0.5, 0.0353], ["Cd", "2h", 0.5, 0.2618, 0.5], ["Te", "1c", 0.5, 0, 0.2603], ["Te", "2g", 0, 0.2581, 0.7595], ["Se", "1d", 0.5, 0.5, 0.2581]], "relaxed_in": "r²SCAN+rVV10", "starting_structure": "a calculated one from the Materials Project"}, "values": {"net_doping_per_cm3": [1e+18, 1e+19, 1e+20, 1e+21], "seebeck_coefficient_microvolt_per_K": {"300 K": [437, 254, 118, 28], "600 K": [567, 372, 193, 58], "900 K": [546, 432, 244, 88]}, "seebeck_coefficient_with_scattering_by_density_of_states_microvolt_per_K": {"300 K": [324, 149, 59, 11], "600 K": [462, 273, 120, 24], "900 K": [-203, 326, 169, 39]}, "seebeck_coefficient_by_axis_microvolt_per_K": {"a": {"300 K": [416, 234, 111, 22], "600 K": [554, 360, 187, 50], "900 K": [561, 423, 236, 82]}, "b": {"300 K": [466, 284, 128, 35], "600 K": [584, 388, 201, 68], "900 K": [516, 444, 253, 100]}, "c": {"300 K": [466, 278, 121, 32], "600 K": [579, 382, 198, 62], "900 K": [546, 439, 248, 88]}}, "conductivity_over_relaxation_time_1e18_per_ohm_m_s": {"300 K": [0.053, 0.5, 4.3, 32], "600 K": [0.043, 0.43, 4.0, 31], "900 K": [0.042, 0.38, 3.7, 29]}, "conductivity_over_relaxation_time_by_axis_1e18_per_ohm_m_s": {"a": {"300 K": [0.092, 0.83, 6.1, 42], "600 K": [0.065, 0.64, 5.7, 40], "900 K": [0.058, 0.54, 5.1, 38]}, "b": {"300 K": [0.026, 0.26, 2.7, 22], "600 K": [0.026, 0.26, 2.6, 22], "900 K": [0.028, 0.25, 2.4, 21]}, "c": {"300 K": [0.041, 0.41, 4.0, 32], "600 K": [0.039, 0.39, 3.8, 31], "900 K": [0.039, 0.36, 3.5, 29]}}, "undoped_seebeck_coefficient_microvolt_per_K": {"600 K": -502, "900 K": -336}, "undoped_seebeck_coefficient_with_scattering_by_density_of_states_microvolt_per_K": {"600 K": -691, "900 K": -457}, "undoped_seebeck_coefficient_by_axis_microvolt_per_K": {"a": {"600 K": -397, "900 K": -268}, "b": {"600 K": -595, "900 K": -398}, "c": {"600 K": -527, "900 K": -348}}, "undoped_conductivity_over_relaxation_time_1e18_per_ohm_m_s": {"600 K": 0.001, "900 K": 0.028}, "undoped_conductivity_over_relaxation_time_by_axis_1e18_per_ohm_m_s": {"a": {"600 K": 0.0011, "900 K": 0.03}, "b": {"600 K": 0.00099, "900 K": 0.027}, "c": {"600 K": 0.001, "900 K": 0.028}}, "undoped_carriers_of_each_sign_per_cm3": {"600 K": 3500000000000000.0, "900 K": 1.1e+17}, "fermi_level_below_the_valence_band_top_eV": {"300 K": [-0.06, 0.01, 0.1, 0.35], "600 K": [-0.19, -0.07, 0.07, 0.34], "900 K": [-0.35, -0.17, 0.02, 0.32]}, "conductivity_mass_in_electron_masses": {"300 K": [0.53, 0.56, 0.66, 0.88], "600 K": [0.65, 0.66, 0.7, 0.91], "900 K": [0.73, 0.73, 0.76, 0.96]}, "seebeck_mass_in_electron_masses": {"300 K": [0.65, 0.7, 0.95, 0.93], "600 K": [0.89, 0.9, 0.98, 0.99], "900 K": [0.97, 0.97, 1.0, 1.0]}, "highest_power_factor_over_relaxation_time_1e10_W_per_m_K2_s": {"300 K": 6.0, "600 K": 17, "900 K": 27}, "doping_at_that_power_factor_per_cm3": {"300 K": 1e+20, "600 K": 2e+20, "900 K": 4e+20}, "seebeck_coefficient_at_that_power_factor_microvolt_per_K": {"300 K": 100, "600 K": 139, "900 K": 150}, "gap_of_these_bands_eV": 0.82}, "ground_state": {"method": "r²SCAN+rVV10", "program": "dft", "energy_above_hull_meV_per_atom": 8, "magnetic_order": "none"}, "notes_on_the_results": {"notes": ["The undoped crystal's own electrons and holes change the coefficient by 10 μV/K or more up to 10¹⁸ per cm³ at 900 K, and the second set's often at heavier doping and lower temperature too. Those values hang on the gap, and on giving electrons and holes the same relaxation time. r²SCAN usually makes a gap too narrow. HSE06 gives these bands a gap of 1.16 eV.", "The bands have a gap of 0.82 eV, against a gap of 1.03 eV without spin–orbit coupling.", "Within 0.3 eV of their top, the valence bands have maxima at Γ (one valley) and at Γ (one valley, 0.07 eV lower).", "The sums count the calculated bands' states within 1.2 eV of the band edges, with BoltzTraP2's limit on the Fermi function's argument (fd._FD_XMAX) set to 60. For the second set, our script finds the mean squared velocity at each energy in bins of 0.005 meV, on up to eight randomly shifted k-meshes.", "BoltzTraP2 interpolated the bands from 640 k-points that symmetry leaves distinct, and misses further points near the edges by about 1 meV. The crystal's lattice planes lie up to 9.1 Å apart, so each k-point near a band edge was put on a line of 16 across the zone, at right angles to those planes. As a check, the sums were repeated with lines of half as many, and with a Fourier series that is smoother from one line to the next, each time with other random shifts. That changes the given tables of Seebeck coefficients and conductivities by 1% or less, with a coefficient's size taken as at least 86 μV/K and at most 500.", "The undoped values hang on the gap, and the coefficient above all on the assumption that electrons and holes have the same relaxation time. At 600 K they hold only for a perfect crystal, since a real one's defects can outnumber so few carriers. At 300 K so few carriers cross the gap that they aren't given."]}, "run_times": {"this_property": ["r²SCAN single point, 2 runs (8 atoms): 12 s (36 k-points) and 19 s (140 k-points) on 4 vCPUs.", "r²SCAN single point with band energies, 2 runs (8 atoms, 36 k-points): 8 s (bands at 4 k-points) and 22 s (bands at 78 k-points) on 4 vCPUs (AMD EPYC 9R45).", "r²SCAN+SOC single point with band energies, 6 runs (8 atoms, 36 k-points): from 18 s (bands at 14 k-points) to 5.2 min (bands at 242 k-points) on 16 vCPUs, summing to 11 min.", "BoltzTraP2, band interpolation and Boltzmann transport, 3 runs (8 atoms, 12 bands): from 28 s to 36 s (both of those: 640 irreducible k-points) on 4 vCPUs (AMD EPYC), summing to 96 s.", "BoltzTraP2, band interpolation and search for valleys (8 atoms, 12 bands, 162 irreducible k-points): 7 s on 4 vCPUs (Intel Xeon).", "Together these used 3.1 vCPU-hours."]}}